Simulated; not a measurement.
{"material": "amorphous Si₄₂N₃₉H₁₉ at 2.081 g/cm³", "family": "covalent amorphous films", "design": {"base": "Si", "second": "N", "second_percent": 39, "third": "H", "third_percent": 19, "fourth": null, "fourth_percent": 0, "packing": 77}, "nominal_atomic_percent": {"H": 19.0, "N": 39.0, "Si": 42.0}, "method": "One cell of this glass, which learned potentials quenched from the melt and DFT then relaxed. One cell's values scatter about the glass's. Springs hindered gas molecules from forming while it was hot, and where there is Si they also hinder any O from bonding to C or H. The density is an input. So fast a quench leaves far more dangling bonds than a real film has, and the composition may really crystallise or unmix. VASP then calculated the cells in r²SCAN+rVV10 at one k-point, without spin. A cell counts as relaxed if no force is over 0.15 eV/Å. A learned potential proposes how the ions follow a strain or a field, and directions in which it slides are pinned. That can leave one cell's modulus a fifth too high. The moduli are Voigt's averages, an upper bound. Neighbours are counted within 0.4 Å of the sum of their covalent radii but not across four-membered rings, and their means are over the atoms other than hydrogen. The mean bond length averages each kind of bond's median, and leaves out bonds to hydrogen. The formation energy is from the elements' crystals and molecules, whose runs had their own cutoff and k-meshes, with no correction. The electrons' responses are plain r²SCAN's. The spectrum is of independent electrons on a finer mesh, with the empty bands raised by HSE06's shift. The index is at 633 nm, from ε∞ in a finite field, with that spectrum's dispersion. A defect's absorption can pull a cell's index below √ε∞.", "check_against_measurements": {"summary": "Against measurements on deposited films, at their measured densities, this method's mean error, and its root-mean-square error in a change, were: Young's modulus 15% high and 31% (9 cases, and 4 with no value); index 31% high and 76% (10 cases, and 7 with no value); dielectric constant κ 4% low and 23% (13 cases, and 1 with no value). Over amorphous materials of all sorts, they were 1% high and 2% for 50 bond lengths, and 1% high and 13% for 53 coordination numbers. The index did no better than predicting no change. No formation energy or thermal conductivity was compared.", "properties": {"Young's modulus": {"bar": "missed, with an error in a change of 31%, against a bar of 22% and 143% for predicting no change", "least_change_taken_as_resolved": "37%"}, "dielectric constant κ": {"bar": "missed, with an error in a change of 23%, against a bar of 15% and 40% for predicting no change", "least_change_taken_as_resolved": "27%"}, "mean bond length": {"bar": "missed, with an error in a change of 2.7% among films, against a bar of 2% and 22% for predicting no change", "least_change_taken_as_resolved": "4%"}, "mean coordination number": {"bar": "missed, with an error in a change of 13% (15% among films), against a bar of 10% and 69% for predicting no change", "least_change_taken_as_resolved": "17%"}}, "failed": {"refractive index": "an error in a change of 76%, against a bar of 3.5% and 18% for predicting no change"}}, "atoms_in_the_cell": {"H": 22, "N": 44, "Si": 48}, "density_g_per_cm3": 2.081, "youngs_modulus_gpa": 83.824, "mean_coordination": 3.5, "mean_bond_length_angstrom": 1.826, "formation_energy_ev_per_atom": -0.648, "pressure_gpa": -1.953, "static_dielectric_constant": 7.319, "refractive_index": 2.063, "bulk_modulus_gpa": 50.307, "shear_modulus_gpa": 34.29, "electronic_dielectric_constant": 4.289, "hse06_gap_between_levels_at_gamma_ev": 0.747, "failures": [], "structure_from_the_learned_potential": {"cubic_cell_side_angstrom": 11.66, "positions_angstrom": {"H": [[4.342, 11.28, 9.941], [6.727, 7.834, 8.579], [10.68, 8.992, 8.363], [8.94, 8.901, 7.61], [0.1, 2.349, 7.469], [2.331, 10.727, 11.407], [5.775, 2.162, 11.538], [7.979, 1.222, 11.203], [7.383, 3.319, 10.128], [5.986, 11.619, 0.392], [7.888, 8.694, 3.216], [10.331, 5.955, 10.514], [4.621, 8.707, 11.116], [5.281, 4.482, 5.77], [4.26, 2.856, 9.904], [6.5, 10.245, 9.566], [2.543, 10.432, 8.449], [4.439, 4.218, 1.578], [6.342, 5.917, 4.361], [4.436, 6.969, 9.605], [9.584, 0.724, 7.532], [8.642, 5.918, 0.243]], "N": [[2.555, 6.396, 5.503], [0.529, 10.343, 5.261], [5.767, 5.4, 3.694], [1.556, 8.284, 3.857], [9.235, 10.573, 5.612], [9.832, 6.378, 7.62], [3.0, 5.881, 2.82], [6.844, 9.107, 6.28], [0.453, 7.652, 6.671], [2.933, 3.026, 3.269], [0.217, 1.896, 1.616], [5.925, 11.091, 4.512], [7.191, 3.235, 6.994], [10.461, 9.013, 3.571], [9.246, 2.442, 2.55], [9.419, 4.66, 5.477], [2.763, 0.195, 6.239], [2.135, 2.738, 5.799], [8.913, 1.765, 5.208], [4.935, 4.772, 8.237], [4.746, 7.274, 7.021], [3.211, 8.998, 1.625], [6.325, 1.18, 9.133], [2.824, 9.067, 6.232], [10.477, 0.119, 3.43], [4.941, 10.713, 7.477], [8.985, 7.65, 5.336], [7.151, 6.087, 6.677], [2.394, 6.197, 8.226], [10.612, 4.643, 1.675], [5.32, 7.12, 1.516], [1.352, 0.872, 3.81], [0.406, 4.775, 6.596], [4.308, 7.909, 4.089], [0.723, 10.346, 1.893], [4.59, 2.167, 7.338], [7.09, 0.381, 6.736], [0.191, 5.901, 3.99], [1.899, 4.11, 0.89], [0.165, 7.426, 1.662], [11.626, 3.267, 4.022], [9.365, 6.559, 2.701], [2.255, 3.523, 8.474], [3.189, 10.602, 3.857]], "Si": [[6.338, 1.778, 7.518], [9.081, 7.938, 3.628], [2.264, 5.454, 11.49], [7.153, 11.366, 3.277], [11.018, 6.11, 2.477], [4.695, 6.552, 2.937], [4.128, 6.316, 8.332], [8.891, 5.279, 1.553], [1.464, 6.236, 6.783], [7.781, 3.268, 1.93], [8.554, 9.08, 6.216], [9.068, 1.115, 3.594], [3.558, 1.742, 6.029], [5.823, 10.684, 1.546], [1.842, 6.466, 3.935], [4.416, 2.196, 3.874], [8.75, 0.47, 6.35], [0.294, 0.366, 2.53], [3.75, 7.67, 5.712], [1.777, 4.983, 9.329], [4.01, 3.302, 8.531], [10.518, 4.803, 8.078], [4.779, 8.554, 0.928], [1.545, 2.536, 4.182], [1.947, 11.332, 4.827], [10.997, 7.605, 8.008], [1.222, 3.233, 7.125], [3.176, 9.003, 3.335], [11.606, 6.501, 9.97], [6.129, 10.697, 6.209], [6.131, 4.66, 6.949], [5.541, 11.259, 9.083], [10.584, 10.456, 4.524], [1.419, 2.424, 0.413], [6.404, 7.643, 7.153], [0.232, 8.834, 2.682], [10.841, 3.097, 2.415], [1.057, 7.497, 0.139], [8.83, 6.174, 6.226], [3.075, 4.291, 2.155], [6.346, 3.728, 3.743], [3.269, 10.489, 7.174], [6.884, 2.0, 10.577], [4.604, 11.536, 3.398], [8.124, 3.313, 5.452], [1.916, 9.697, 0.719], [11.164, 4.623, 5.008], [1.215, 8.813, 5.642]]}}, "structure_relaxed_by_dft": {"cubic_cell_side_angstrom": 11.66, "positions_angstrom": {"H": [[4.437, 11.172, 9.974], [6.67, 7.87, 8.641], [10.696, 9.005, 8.235], [8.883, 8.868, 7.704], [0.124, 2.239, 7.281], [2.345, 10.83, 11.504], [5.734, 2.088, 11.506], [7.965, 1.151, 11.15], [7.364, 3.306, 10.139], [5.981, 11.605, 0.384], [7.874, 8.693, 3.358], [10.295, 6.057, 10.617], [4.685, 8.751, 11.136], [5.305, 4.531, 5.81], [4.193, 2.781, 9.883], [6.635, 10.249, 9.473], [2.544, 10.452, 8.449], [4.354, 4.253, 1.385], [6.05, 5.837, 4.647], [4.364, 6.962, 9.614], [9.59, 0.719, 7.618], [8.571, 5.967, 0.299]], "N": [[2.571, 6.401, 5.465], [0.568, 10.344, 5.269], [5.779, 5.433, 3.753], [1.58, 8.297, 3.867], [9.268, 10.558, 5.685], [9.99, 6.258, 7.68], [3.016, 5.897, 2.789], [6.85, 9.086, 6.295], [0.488, 7.625, 6.647], [2.938, 3.025, 3.131], [0.177, 1.885, 1.597], [5.926, 11.101, 4.506], [7.193, 3.228, 6.976], [10.471, 9.005, 3.639], [9.238, 2.445, 2.579], [9.416, 4.666, 5.417], [2.809, 0.212, 6.211], [2.192, 2.751, 5.697], [8.952, 1.753, 5.247], [4.9, 4.737, 8.257], [4.741, 7.22, 7.034], [3.256, 9.011, 1.651], [6.312, 1.181, 9.107], [2.862, 9.08, 6.225], [10.49, 0.112, 3.479], [4.958, 10.713, 7.472], [9.049, 7.621, 5.43], [7.2, 6.084, 6.785], [2.339, 6.118, 8.184], [10.559, 4.656, 1.687], [5.363, 7.128, 1.537], [1.376, 0.882, 3.78], [0.443, 4.713, 6.478], [4.333, 7.911, 4.103], [0.73, 10.363, 1.953], [4.606, 2.163, 7.29], [7.109, 0.371, 6.731], [0.199, 5.909, 3.963], [1.732, 4.196, 0.852], [0.174, 7.462, 1.709], [11.644, 3.271, 3.976], [9.355, 6.573, 2.72], [2.235, 3.474, 8.373], [3.201, 10.612, 3.841]], "Si": [[6.342, 1.776, 7.497], [9.091, 7.914, 3.709], [2.021, 5.514, 11.32], [7.165, 11.382, 3.281], [11.006, 6.129, 2.468], [4.729, 6.559, 2.951], [4.061, 6.265, 8.355], [8.831, 5.272, 1.583], [1.467, 6.174, 6.722], [7.749, 3.203, 1.819], [8.571, 9.056, 6.282], [9.095, 1.126, 3.626], [3.602, 1.765, 5.954], [5.869, 10.685, 1.546], [1.852, 6.47, 3.901], [4.436, 2.241, 3.788], [8.786, 0.472, 6.407], [0.281, 0.377, 2.545], [3.765, 7.654, 5.722], [1.437, 4.91, 9.156], [3.964, 3.261, 8.51], [10.711, 4.632, 8.148], [4.82, 8.554, 0.948], [1.574, 2.555, 4.101], [1.964, 11.352, 4.815], [11.057, 7.587, 8.012], [1.24, 3.169, 7.017], [3.208, 9.002, 3.353], [11.541, 6.725, 10.151], [6.154, 10.687, 6.206], [6.141, 4.66, 7.005], [5.603, 11.231, 9.062], [10.606, 10.451, 4.582], [1.216, 2.563, 0.307], [6.396, 7.63, 7.209], [0.234, 8.848, 2.735], [10.818, 3.104, 2.414], [0.965, 7.7, 0.162], [8.903, 6.124, 6.328], [3.021, 4.338, 2.037], [6.419, 3.784, 3.666], [3.284, 10.512, 7.17], [6.876, 1.975, 10.57], [4.599, 11.559, 3.385], [8.153, 3.316, 5.438], [1.955, 9.759, 0.789], [11.159, 4.616, 4.965], [1.251, 8.804, 5.653]]}}, "run_times": ["melt and quenches on learned NEPs in LAMMPS, and an anneal on PET-MAD-S 1.6, 6 runs (114 to 117 atoms): 3,405 to 7,269 s each on 4 vCPUs (AMD EPYC, Intel Xeon).", "r²SCAN+rVV10 relaxation in VASP, 6 runs (114 to 117 atoms): 596 to 3,532 s each on 16 vCPUs (AMD EPYC, Intel Xeon).", "r²SCAN response to a field in VASP, 4 runs (114 to 117 atoms): 927 to 1,803 s each on 16 vCPUs (AMD EPYC, Intel Xeon).", "r²SCAN response to a field in VASP (again, by damped steps, as the Born charges had missed their sum rule), 4 runs (114 to 117 atoms): 2,874 to 10,076 s each on 16 vCPUs (AMD EPYC).", "r²SCAN+rVV10 force constants in VASP, 4 runs (114 to 117 atoms): 700 to 1,203 s each on 16 vCPUs (AMD EPYC, Intel Xeon).", "r²SCAN+rVV10 elastic constants in VASP, 6 runs (114 to 117 atoms): 1,250 to 2,922 s each on 16 vCPUs (AMD EPYC, Intel Xeon).", "HSE06 levels in VASP, 4 runs (114 to 117 atoms): 100 to 144 s each on 16 vCPUs (AMD EPYC, Intel Xeon).", "r²SCAN optical spectrum in VASP, 4 runs (114 to 117 atoms): 368 to 759 s each on 16 vCPUs (AMD EPYC, Intel Xeon)."]}